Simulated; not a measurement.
{"material": "amorphous Al₅₇Ca₄₃ oxide", "nominal_atomic_percent": {"Al": 24.95, "Ca": 18.82, "O": 56.24}, "how_its_cells_were_made": "The learned potential PET-MAD-S 1.6 cooled 6 melts of about 99 atoms (starting temperature 3400 to 4000 K) at 74 to 87 K/ps, with its pressure corrected to DFT's, to 45% of their starting temperature, and then to 300 K in a few ps. VASP, in r²SCAN+rVV10 without spin, then relaxed each glass's atoms and volume at 0 K. Springs kept the hot anions from pairing. So fast a quench leaves more disorder than a real glass has, and the composition may really crystallise or unmix.", "cell": "Number 4 of 6. One cell's values scatter about the glass's.", "atoms_in_the_cell": {"Al": 26, "Ca": 19, "O": 58}, "structure": {"method": "A learned potential's quench, last relaxed in r²SCAN+rVV10 by our DFT code.", "cubic_cell_side_angstrom": 10.911, "positions_angstrom": {"Al": [[1.26, 9.34, 9.02], [10.8, 1.48, 9.98], [10.09, 5.56, 6.14], [5.61, 4.97, 3.47], [0.08, 0.38, 3.99], [10.48, 2.31, 2.21], [5.18, 2.12, 10.45], [3.97, 4.04, 5.96], [9.12, 9.39, 8.92], [5.21, 7.61, 1.99], [4.47, 7.16, 5.17], [3.95, 9.19, 7.26], [7.93, 0.8, 3.86], [9.34, 4.51, 0.24], [2.5, 1.26, 9.25], [3.99, 4.47, 1.35], [5.54, 1.84, 2.42], [8.18, 7.74, 0.62], [8.78, 9.07, 3.11], [4.14, 6.14, 8.35], [8.98, 3.29, 8.87], [7.53, 6.65, 5.24], [3.12, 7.31, 10.65], [1.33, 6.73, 4.06], [2.12, 3.42, 3.62], [6.27, 3.68, 7.89]], "Ca": [[2.44, 0.57, 5.8], [6.29, 5.55, 10.6], [1.64, 4.47, 9.2], [6.57, 7.84, 8.11], [1.82, 6.93, 6.98], [9.38, 5.68, 3.15], [9.84, 6.43, 8.98], [2.34, 1.27, 1.44], [0.51, 3.03, 6.26], [0.63, 9.09, 1.56], [5.0, 9.74, 10.65], [8.39, 0.69, 0.7], [6.43, 9.56, 5.06], [1.08, 5.26, 1.47], [3.5, 9.61, 3.39], [5.34, 0.96, 7.21], [9.12, 0.8, 7.16], [9.88, 8.66, 5.99], [7.64, 3.24, 5.23]], "O": [[4.97, 3.53, 2.71], [9.24, 8.88, 1.43], [8.65, 6.48, 6.61], [10.03, 9.77, 4.08], [2.72, 7.54, 4.74], [7.54, 0.77, 5.56], [7.94, 3.15, 7.48], [5.15, 8.03, 3.69], [0.14, 6.85, 5.38], [8.34, 4.8, 9.59], [6.18, 1.36, 0.78], [10.83, 1.13, 0.92], [5.2, 9.76, 8.34], [9.3, 0.07, 9.6], [1.1, 0.14, 9.38], [5.49, 3.24, 6.35], [1.83, 8.62, 10.52], [9.5, 1.24, 3.21], [10.39, 2.36, 8.31], [1.49, 10.54, 3.16], [8.45, 6.02, 0.99], [4.3, 10.1, 5.75], [10.83, 5.2, 10.5], [4.51, 5.37, 4.82], [9.22, 2.68, 10.54], [7.18, 5.25, 4.2], [4.23, 0.73, 2.71], [1.49, 5.01, 3.86], [5.94, 2.29, 8.92], [9.74, 4.22, 5.13], [8.28, 9.5, 7.38], [3.83, 8.4, 1.23], [2.58, 3.49, 1.92], [6.2, 7.48, 5.89], [2.52, 6.54, 9.08], [0.17, 5.15, 7.5], [3.82, 0.93, 10.4], [2.24, 9.28, 7.56], [3.12, 1.45, 7.65], [0.15, 0.79, 5.73], [7.45, 10.22, 3.11], [4.8, 7.24, 9.77], [10.66, 8.6, 8.43], [4.1, 7.42, 7.01], [8.3, 8.06, 9.78], [6.54, 8.18, 1.0], [5.28, 5.84, 1.95], [9.98, 3.94, 1.86], [0.48, 7.14, 2.6], [7.01, 2.12, 3.31], [2.8, 2.95, 5.17], [0.87, 2.18, 3.4], [5.78, 5.31, 8.33], [3.25, 4.86, 7.32], [1.53, 2.45, 10.11], [4.82, 3.77, 10.89], [8.38, 7.7, 4.13], [3.0, 5.78, 0.64]]}}, "density": {"method": "The volume that VASP's r²SCAN+rVV10 gave after the learned potential's quench.", "known_error": "It was 4% from the measured density (root mean square) in 45 oxide glasses and dense films.", "g_per_cm3": 3.06}, "thermal_conductivity": {"method": "Calculated by the harmonic theory of Allen and Feldman, in r²SCAN+rVV10 without spin, by our plane-wave PAW DFT code. That relaxed the cell's atoms again at its volume, to 0.003 eV/Å, and found its force constants by perturbation theory, at 500 eV and Γ. They were interpolated to 4×4×4 wavevectors, with the long-ranged forces of the Born charges. A mode's diffusivity sums its couplings to the others by the heat flux, and we gave that sum's delta function a Gaussian's standard deviation of 1.2 meV, which is four spacings of the lower half of the modes. The modes have Bose–Einstein statistics, and the structure is frozen at every temperature. Anharmonicity, the long free paths of sound waves, any electrons' heat and a film's interfaces are left out.", "known_error": "It usually reads low, and it failed its check on films. For about 55 bulk oxide glasses at room temperature, it gave a median 0.8 of the measured value, and 0.65 to 1.1 for eight in ten. About a quarter of those were measured as diffusivities, which we multiplied by our own heat capacities. For 19 oxide and nitride films the median was 0.8 too, but that range was 0.5 to 1.6, and it predicted the changes between one laboratory's films no better than assuming none. In–Zn and In–Ga–Zn oxides read 0.45 to 0.75, and no oxide of Hf or Zr could be checked. Other temperatures are nearly unchecked, and the cold values can be much lower still, as Si₃N₄'s was at 100 K.", "at_300_k_w_per_m_k": 1.13, "along_x_y_and_z_at_300_k_w_per_m_k": [1.12, 1.1, 1.16], "by_temperature_w_per_m_k": {"100 K": 0.529, "150 K": 0.768, "200 K": 0.933, "250 K": 1.05, "300 K": 1.13, "400 K": 1.23, "500 K": 1.29, "600 K": 1.32}}, "dielectric_response": {"method": "Perturbation theory in r²SCAN+rVV10 by our DFT code, on a shifted 2×2×2 mesh, with the ions' part from the harmonic modes at Γ. One soft mode can dominate that part in a cell.", "known_error": "These weren't themselves checked against measurements. In 356 oxide cells both constants were a median 2% above those of a method in VASP, whose static constant erred by about 25% against measured oxides. That one was 1.6 to 1.8 times too high for five of nine films with much La or Zr, and only 0.4 to 0.6 of the four highest measured constants, those of Nb₂O₅, SrTa₂O₆, LaLuO₃ and a bismuth borate.", "electronic_dielectric_constant": 2.95, "static_dielectric_constant": 10.6, "mean_born_charges_e": {"Al": 2.58, "Ca": 2.34, "O": -1.92}}, "run_times": ["r²SCAN+rVV10 relaxation, perturbation theory with a field and Allen–Feldman sums in our DFT code (103 atoms): 400 s on 16 vCPUs (AMD EPYC)."]}